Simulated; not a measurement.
{"formula": "HfZr3W8", "space_group": "R3m", "property": "optical response and colour of a metal", "method": {"name": "r²SCAN", "program": "dft", "known_error": "In our tests on 21 metals, its reflectance near 633 nm missed the measured one by 4 percentage points in the median, but by 19 to 28 in copper, TiN and AuAl₂, and in an earlier test by 38 in VN."}, "notes": ["The spectrum is that of independent particles, without local fields or spin–orbit coupling. The free electrons' damping isn't calculated, but taken as 0.1 eV. The transitions between bands are smeared by 0.1 eV, and their lifetimes, which would smooth peaks and dips, are left out.", "A reflectance is a flat surface's at normal incidence, and the colour is that of its mirror reflection in daylight. They and ε are means over polarisations. The film is free-standing and has that mean ε, and the sunlight is AM1.5G. The sphere is far smaller than the wavelength, and a value for a range is a mean over photon energy.", "The lowest plasmon is taken as the first energy at which ε₁ rises through zero with an ε₂ under 2, or under 5 if that zero is sharp. The strongest peak of energy loss can lie far higher. Over 8 eV ε₁ often grazes zero, so the plasmon can be many eV wide, and another zero could have counted. Its energy hasn't been tested against measurement."], "structure": {"cell": {"a": 5.387, "c": 26.401}, "sites": [["Hf", "3a", 0, 0, 0], ["Zr", "3a", 0, 0, 0.1247], ["Zr", "3a", 0, 0, 0.4999], ["Zr", "3a", 0, 0, 0.6251], ["W", "3a", 0, 0, 0.3124], ["W", "3a", 0, 0, 0.8125], ["W", "9b", 0.1665, 0.8335, 0.896], ["W", "9b", 0.1668, 0.8332, 0.3955]], "relaxed_in": "r²SCAN", "starting_structure": "a guess, made by putting other elements into another crystal's structure, and relaxing or resizing it with learned potentials"}, "values": {"unscreened_plasma_energy_of_free_electrons_eV": 4.57, "polarisation_of_plasmon_and_onset": "none, as they are those of the mean ε", "lowest_plasmon_eV": 20.5, "interband_onset_eV": null, "reflectance_percent": {"450 nm": 61, "550 nm": 59, "633 nm": 58, "650 nm": 58}, "permittivity_at_633_nm": {"ε1": 9.7, "ε2": 32}, "interband_ε2": {"0.5 eV": 17, "0.75 eV": 23, "1 eV": 30, "1.25 eV": 31, "1.5 eV": 33, "2 eV": 32, "3 eV": 19, "5 eV": 12}, "colour_CIELAB": {"L*": 81, "a*": -1, "b*": -1, "C*": 1}, "sunlight_absorbed_by_an_opaque_piece_percent": 42, "daylight_through_a_10_nm_film_percent": 12, "width_of_hyperbolic_range_eV": 0.0, "absorption_of_a_small_sphere_in_water_um2_per_um3": {"400 to 700 nm": 9.4, "700 to 1350 nm": 3.3}, "mean_interband_ε2_from_800_to_2500_nm": 27}, "ground_state": {"method": "r²SCAN", "program": "dft", "energy_above_hull_meV_per_atom": 0, "magnetic_order": "none"}, "notes_on_the_results": {"notes": ["The mean ε₁ first rises through zero at 0.68 eV, but with an ε₂ of 26 that is too damped to count as a plasmon. The lowest zero that is sharp, or has little loss, is the plasmon at 20.50 eV.", "Up to 8 eV, the mean ε₂ of the transitions between bands has local peaks of 34 at 1.8 eV and 13 at 5.8 eV. It is already over 1 at 0.3 eV, the lowest energy that is looked at, so no onset is given. A clear window, in which it stays under 1 just above the plasmon, is looked for only where the plasmon lies under 5 eV.", "The absorption of a small sphere of it in water has no strong, clear peak between 0.5 and 5 eV, but rises to 46 μm² per μm³ by 5 eV. The sphere's plasmon needs ε₁ near −3.5 and a small ε₂."]}, "run_times": {"this_property": ["r²SCAN single point with independent-particle optics (12 atoms, 256 k-points, 214 bands, k·p interpolation between the k-points): 5.0 min on 4 vCPUs (AMD EPYC)."]}}